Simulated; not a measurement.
{"formula": "Pb3ZrTi2O9", "space_group": "Cm", "property": "surface energy and band edges", "of": {"face": "(1 1 -1)", "terminations": ["ZrTi2O6, with Pb2O at 1.88 Å beneath it as cut", "PbO2, with Pb2O at 0.15 Å beneath it as cut"]}, "method": {"name": "r²SCAN on a slab", "program": "dft"}, "notes": ["The slab's two sides differ, so its energy and stress are their means, and any pair of numbers is in the order of the terminations.", "The slab is bare and stoichiometric. A learned potential (PET-OMat) chose its cut.", "The values leave out spin–orbit coupling.", "The remaining notes are on the crystal's structure and ground state.", "The gap in r²SCAN is typically 20 to 30% too narrow, by our tests."], "caution": "Some of these results are doubtful; see the notes after them.", "values": {"mean_surface_energy_J_per_m2": null, "ionisation_energy_eV": null, "electron_affinity_eV": null}, "structure": {"cell": {"a": 10.277, "b": 5.603, "c": 7.035, "beta": 85.87}, "sites": [["Pb", "2a", 0, 0, 0], ["Pb", "2a", 0.3346, 0, 0.3257], ["Pb", "2a", 0.6577, 0, 0.6918], ["Zr", "2a", 0.976, 0, 0.4957], ["Ti", "2a", 0.3055, 0, 0.8242], ["Ti", "2a", 0.6511, 0, 0.1651], ["O", "2a", 0.1192, 0, 0.6615], ["O", "2a", 0.4409, 0, -0.0332], ["O", "2a", 0.7878, 0, 0.3039], ["O", "4b", 0.0345, 0.2623, 0.297], ["O", "4b", 0.1962, 0.2527, -0.0254], ["O", "4b", 0.358, 0.2449, 0.6414]], "relaxed_in": "r²SCAN", "starting_structure": "a calculated one from the Materials Project", "slab": {"atoms": 75, "thickness_A": 19.8, "surface_cell": {"a": 5.85, "b": 8.99, "gamma": 104.4}}}, "ground_state": {"method": "r²SCAN", "program": "dft", "energy_above_hull_meV_per_atom": 20, "magnetic_order": "none"}, "notes_on_the_results": {"notes": ["As cut, the slab has an electric field inside, from a polar cut or from charge that passes between its sides, and it wasn't relaxed. Another termination of this face needn't have one. Such a field tilts a slab's levels, and makes its energy depend on its thickness. So its figures are unreliable, and none is given as a value.", "The cut breaks 13.7 Pb–O (2.48 to 2.88 Å), 3.9 Ti–O (1.93 to 1.96 Å) and 2.0 Zr–O (2.09 Å) bonds per nm², besides 2.0 Pb–O (2.94 Å) contacts, for the two new faces together."], "on_the_method": {"known_error": "None applies, since it gives no value."}}, "run_times": {"this_property": ["The learned potential PET-OMat, first guess at the structure, which DFT may not use (15 atoms): 10 s on 4 vCPUs (Intel Xeon).", "The learned potential PET-OMat, screening and relaxations of candidate slabs, 6 runs (at most 128 atoms): from 49 s (1 face) to 21 min (13 faces) on 16 vCPUs, summing to 37 min.", "r²SCAN single point, 25 runs: from 14 s (30 atoms, 36 k-points) to 13 min (150 atoms, 35 k-points, cell with vacuum) on 16 vCPUs, summing to 68 min.", "r²SCAN single point, 4 runs (15 atoms): from 19 s (72 k-points) to 25 s (84 k-points) on 4 vCPUs (AMD EPYC), summing to 84 s.", "r²SCAN single point (180 atoms, 30 k-points, cell with vacuum): 11 min on 32 vCPUs (Intel Xeon).", "r²SCAN single point with band energies, 2 runs (15 atoms, bands at 1 k-point): 11 s (36 k-points) and 15 s (48 k-points) on 4 vCPUs (AMD EPYC).", "HSE06 single point with band energies (15 atoms, 48 k-points, bands at 4 k-points): 28 s on 16 vCPUs (AMD EPYC).", "Together these used 35 vCPU-hours.", "These runs were for 9 cuts of its faces together."]}}